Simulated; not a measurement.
{"formula": "Sc3Rh4Ge", "space_group": "P4/mmm", "property": "optical response and colour of a metal", "method": {"name": "r²SCAN", "program": "dft", "known_error": "In our tests on 21 metals, its reflectance near 633 nm missed the measured one by 4 percentage points in the median, but by 19 to 28 in copper, TiN and AuAl₂, and in an earlier test by 38 in VN."}, "notes": ["The spectrum is that of independent particles, without local fields or spin–orbit coupling. The free electrons' damping isn't calculated, but taken as 0.1 eV. The transitions between bands are smeared by 0.1 eV, and their lifetimes, which would smooth peaks and dips, are left out.", "A reflectance is a flat surface's at normal incidence, and the colour is that of its mirror reflection in daylight. They and ε are means over polarisations. The film is free-standing and has that mean ε, and the sunlight is AM1.5G. The sphere is far smaller than the wavelength, and a value for a range is a mean over photon energy. The dip is the lowest clear local minimum from 390 to 750 nm, and its place is only rough.", "The lowest plasmon is taken as the first energy at which ε₁ rises through zero with an ε₂ under 2, or under 5 if that zero is sharp. The strongest peak of energy loss can lie far higher. Over 8 eV ε₁ often grazes zero, so the plasmon can be many eV wide, and another zero could have counted. Its energy hasn't been tested against measurement."], "values": {"unscreened_plasma_energy_of_free_electrons_eV": 3.52, "least_unscreened_plasma_energy_over_polarisations_eV": 3.4, "polarisation_of_plasmon_and_onset": "none, as they are those of the mean ε", "lowest_plasmon_eV": 13.36, "interband_onset_eV": null, "reflectance_percent": {"450 nm": 39, "550 nm": 40, "633 nm": 47, "650 nm": 49}, "permittivity_at_633_nm": {"ε1": -0.1, "ε2": 13}, "dip_in_reflectance": {"wavelength_nm": 510, "reflectance_percent": 37}, "interband_ε2": {"0.5 eV": 42, "0.75 eV": 31, "1 eV": 37, "1.25 eV": 33, "1.5 eV": 22, "2 eV": 13, "3 eV": 11, "5 eV": 16}, "plasmonic_quality_−ε1/ε2_at_633_nm": 0.01, "colour_CIELAB": {"L*": 70, "a*": 5, "b*": 3, "C*": 6}, "sunlight_absorbed_by_an_opaque_piece_percent": 48, "daylight_through_a_10_nm_film_percent": 37, "width_of_hyperbolic_range_eV": 0.0, "absorption_of_a_small_sphere_in_water_um2_per_um3": {"400 to 700 nm": 15, "700 to 1350 nm": 5.6}, "mean_interband_ε2_from_800_to_2500_nm": 33}, "structure": {"cell": {"a": 4.467, "c": 6.286}, "sites": [["Sc", "1a", 0, 0, 0], ["Sc", "1b", 0, 0, 0.5], ["Sc", "1c", 0.5, 0.5, 0], ["Rh", "4i", 0, 0.5, 0.2551], ["Ge", "1d", 0.5, 0.5, 0.5]], "relaxed_in": "r²SCAN", "starting_structure": "a calculated one from the Alexandria database"}, "ground_state": {"method": "r²SCAN", "program": "dft", "energy_above_hull_meV_per_atom": 39, "magnetic_order": "none"}, "notes_on_the_results": {"notes": ["The free electrons' plasma energy is 3.52 eV (3.6 across c and 3.4 along c). The mean ε₁ first rises through zero at 0.72 eV, but with an ε₂ of 35 that is too damped to count as a plasmon. The lowest zero that is sharp, or has little loss, is the plasmon at 13.36 eV.", "Up to 8 eV, the mean ε₂ of the transitions between bands has a local peak of 17 at 4.2 eV. It is already over 1 at 0.3 eV, the lowest energy that is looked at, so no onset is given. A clear window, in which it stays under 1 just above the plasmon, is looked for only where the plasmon lies under 5 eV.", "At 633 nm, by axis, ε is −0.40 + 13i across c and 0.50 + 14i along c.", "The absorption of a small sphere of it in water has no strong, clear peak between 0.5 and 5 eV, but rises to 34 μm² per μm³ by 5 eV. The sphere's plasmon needs ε₁ near −3.5 and a small ε₂.", "From 4.48 eV to 4.93 eV, ε₁ is negative for one polarisation and positive for another, and that is the widest of several such stretches. But to count as hyperbolic it has to be larger in size than ε₂ in both, and no such range is 0.05 eV wide. Within that stretch it comes nearest at 4.83 eV, where ε is −0.65 + 15i across c and 0.74 + 18i along c."]}, "run_times": {"this_property": ["r²SCAN single point with independent-particle optics (8 atoms, 490 k-points, 245-point k-mesh for the optics, 134 bands, k·p interpolation between the k-points): 63 s on 4 vCPUs (AMD EPYC)."]}}